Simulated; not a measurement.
{"formula": "TiCrB4", "space_group": "Immm", "property": "magnetocrystalline anisotropy and orbital moments", "method": {"name": "r²SCAN with spin–orbit coupling, in the projected form, by second variation, summed by tetrahedra", "program": "dft", "known_error": "On 20 ferromagnetic metals in our tests, given their measured structures and orders, it had the measured easy direction for 16 and the anisotropy constant within a factor of two for 10, but another order can reverse its sign. r²SCAN has no unique form for spins that can tilt. On 60 random magnets with small cells, in the DFT code but with smearing, older PAW data and coarser k-meshes, the spin–orbit part in its multicollinear form, which we trust less, differed from the projected form's by a median of 21%, and had the other sign for 6. In the projected form, second variation came within 10% of self-consistent runs for 56 of the 58 of those that had both."}, "notes": ["The anisotropy field is 2K/M, the magnetic hardness is √(K/μ₀M²), and the bound on the energy product is for a coercivity as large as that field.", "The anisotropy is for 0 K, and includes the dipolar energy. We haven't tested the orbital moments against measurements.", "The remaining notes are on the crystal's structure and ground state.", "r²SCAN puts the magnetic metals Cr, Fe and Co too low in energy beside many of their compounds, so one that has been made can seem unstable, most of all where that element is among its competing phases.", "r²SCAN can give a metal moments that are too large, or that the real one lacks, and can choose the wrong order."], "caution": "The crystal's structure or ground state is in some doubt; see the notes after the results.", "structure": {"cell": {"a": 3.019, "b": 5.169, "c": 6.281}, "sites": [["Ti", "2a", 0, 0, 0], ["Cr", "2c", 0.5, 0.5, 0], ["B", "8l", 0, 0.333, 0.2497]], "relaxed_in": "r²SCAN", "starting_structure": "a calculated one from the Open Quantum Materials Database"}, "values": {"anisotropy_constant_MJ_per_m3": 0.095, "anisotropy_energy_meV_per_magnetic_atom": 0.029, "easy_axis": "a", "hard_axis": "b", "direction_is_clear_of_the_k_point_error": true, "anisotropy_field_T": 0.55, "magnetic_hardness_parameter": 0.79, "bound_on_the_energy_product_kJ_per_m3": 38, "spin_magnetisation_T": 0.44, "orbital_moments_μB": {"spins along a": {"Ti": -0.009, "Cr": -0.013}, "spins along c": {"Ti": -0.007, "Cr": -0.008}}}, "ground_state": {"method": "r²SCAN", "program": "dft", "energy_above_hull_meV_per_atom": 23, "magnetic_order": "ferromagnetic"}, "notes_on_the_results": {"notes": ["Spin–orbit coupling is added to the collinear state by second variation. In r²SCAN the spin moments within atomic spheres are Ti −0.09, Cr 1.97 μB.", "The easiest direction is a. Spins along c cost 0.0291 meV per magnetic atom more, and along b, the hardest, 0.0562. The barrier between the first two is K = 0.095 MJ/m³, to within about 0.004 from the k-points and how they are summed.", "In meV per magnetic atom, the energy along c less that along a is made of +0.0159 from spin–orbit coupling in second variation with smearing, −0.0007 from removing the smearing and +0.0139 from the dipolar fields between the atoms (without a sample's shape). Half the change in each element's spin–orbit energy is Ti +0.0021, Cr +0.0133, B +0.0001. That splits what two elements cause together equally between them, and would add up to the first part if second order were exact.", "Orbital moments are means over a site's atoms, projected on orthogonalised (Löwdin) atomic orbitals, in second variation, and positive where parallel to the atom's spin.", "The dipolar part is summed over the spin density of the run without spin–orbit coupling. It leaves out each atom's field on itself, taking an atom to be all the points that lie nearest to it. With touching spheres as the atoms, it would be +0.0148 meV per magnetic atom, in place of +0.0139.", "In its projected form, r²SCAN sees the spin density only along the direction that is being tested, so a tilt of the spins away from that direction has no exchange field.", "The finest k-mesh has 8,232 points. The directions' energies are summed on it by tetrahedra, which have no smearing but converge more slowly with the k-mesh. The density, the spin and orbital moments and the elements' shares have a Gaussian smearing of 0.1 eV. The PAW data and the cutoff, of 528 eV, are the defaults of the DFT code.", "The remaining notes are on the crystal's structure and ground state.", "Another structure of this formula, one from the Materials Project in space group P6/mmm, lies 9 meV per atom below the crystal."]}, "run_times": {"this_property": ["r²SCAN single point (6 atoms, 1,029 k-points, spin-polarised): 26 s on 4 vCPUs (Intel Xeon).", "NumPy and SciPy, dipolar sum over the spin density: 4 s on 4 vCPUs (Intel Xeon).", "r²SCAN single point with force-theorem magnetic anisotropy, continued from the converged state (6 atoms, 1,029 k-points, 8,232-point k-mesh for the non-self-consistent bands, spin-polarised): 3.1 min on 4 vCPUs (Intel Xeon).", "Together these used 14 vCPU-minutes."]}}